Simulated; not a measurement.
{"formula": "La2PdRhO6", "space_group": "C2/m", "property": "relaxed structure and formation energy", "method": {"name": "r²SCAN", "program": "dft", "known_error": "On oxides and halides in our tests, it missed measured formation enthalpies by 0.07 eV per atom and volumes by 1% on average. Its competing phases and elements may have used any of our builds. Put on one zero, their energies agreed within 0.13 meV per atom in nine of ten, but about one magnetic run in fifty ended in another state."}, "notes": ["A learned potential took the relaxation's first steps, and DFT finished it. No distortion of lower symmetry was looked for, except any that an order of spins or orbitals brings, so the crystal may be unstable against one.", "The hull is built from a list of measured and predicted phases of these elements, in the same method. Most of those were relaxed by a learned potential and then loosely by DFT, which in a few left the potential's cell as it was.", "In our tests the cohesive energies of 22 transition metals missed by 0.4 eV per atom on average, and a compound carries its elements' errors in proportion.", "A label such as O1 counts that element's sites, in the structure's order.", "Our list of phases has no other structure of this formula, so none was compared.", "Its gap is called direct or indirect in the zone of the magnetic cell, which is twice as large as the crystal's primitive cell and folds its bands.", "The calculation leaves out spin–orbit coupling, which is strong on Rh, and can change or remove the moments, and with them the order and any gap.", "r²SCAN can choose the wrong magnetic order, or give one to a crystal that really has none."], "caution": "Some of these results are doubtful; see the notes after them.", "values": {"formation_energy_eV_per_atom": -2.243, "energy_above_hull_meV_per_atom": 71, "cohesive_energy_eV_per_atom": 5.69, "band_gap_eV": 0.43, "gap_is_direct": false, "least_direct_gap_eV": 0.56, "density_g_per_cm3": 7.25, "volume_Å3_per_atom": 13.36, "magnetic_order": "antiferromagnetic", "kind_of_order_is_decided_in_this_method": true, "net_moment_μB_per_formula_unit": 0.0, "dimensions_of_bonding": 3, "is_polar": false, "nearest_neighbours_Å": {"Rh–O": 1.98, "Pd–O": 2.01, "La–O": 2.33}, "neighbours": {"La": "8 O at 2.33 to 2.92 Å and 1 Pd at 3.31 Å [2 more O at 3.51 Å]", "Pd": "4 O at 2.01 Å and 2 La at 3.31 Å [PdO₄ square, angles 82 to 98°]", "Rh": "6 O (4 at 1.98 and 2 at 2.06 Å) [RhO₆ octahedron, angles 81 to 99°]", "O1": "1 Rh at 2.06 Å and 4 La (1 at 2.33, 2 at 2.75 and 1 at 2.92 Å)", "O2": "1 Rh at 1.98 Å, 1 Pd at 2.01 Å (Rh–O–Pd 136°) and 2 La at 2.46 and 2.51 Å"}, "shortest_distances_of_other_pairs_Å": {"La–Rh": 3.37, "La–La": 3.57, "Pd–Rh": 3.69}, "lowest_mixture_of_other_formulas": [{"formula": "La2Pd2O5", "space_group": "P4_2/m", "share_of_atoms": 0.45, "formation_energy_eV_per_atom": -2.401, "structure_is_from": "the Materials Project"}, {"formula": "La3Rh3O11", "space_group": "Pn-3", "share_of_atoms": 0.425, "formation_energy_eV_per_atom": -2.199, "structure_is_by_analogy": true}, {"formula": "LaRhO3", "space_group": "Pnma", "share_of_atoms": 0.125, "formation_energy_eV_per_atom": -2.389, "structure_is_from": "the Materials Project"}], "energy_above_that_mixture_meV_per_atom": 71}, "structure": {"cell": {"a": 10.589, "b": 5.349, "c": 5.089, "beta": 112}, "sites": [["La", "4i", 0.2374, 0, 0.7219], ["Pd", "2a", 0, 0, 0], ["Rh", "2d", 0, 0.5, 0.5], ["O", "4i", 0.3023, 0, 0.2131], ["O", "8j", 0.0758, 0.2472, 0.317]], "relaxed_in": "r²SCAN", "before_relaxation": {"source": "a calculated one from the Alexandria database", "space_group": "C2/m", "cell": {"a": 10.724, "b": 5.415, "c": 5.114, "beta": 112.14}, "sites": [["La", "4i", 0.2386, 0, 0.7219], ["Pd", "2a", 0, 0, 0], ["Rh", "2d", 0, 0.5, 0.5], ["O", "4i", 0.303, 0, 0.2073], ["O", "8j", 0.079, 0.2468, 0.3191]]}}, "notes_on_the_results": {"notes": ["Through its 8 O, La shares faces with 2 La and 1 Rh, edges with 2 La, 1 Pd and 2 Rh, and corners with 4 La, 2 Pd and 1 Rh. Through its 4 O, Pd shares edges with 2 La, and corners with 4 La and 4 Rh. Through its 6 O, Rh shares faces with 2 La, edges with 4 La, and corners with 2 La and 4 Pd.", "The formation energy is relative to double hcp La, fcc Pd (ferromagnetic in r²SCAN, unlike the real metal; the moments lower that metal by about 10 meV per Pd atom), fcc Rh and O₂ molecules.", "Without a U, the gap in r²SCAN of a compound with moments on an open d shell can be several times too narrow."]}, "run_times": {"relaxation_and_ground_state": ["The learned potential PET-MAD, first guess at the structure, which DFT may not use (10 atoms): 9 s on 4 vCPUs (AMD EPYC).", "r²SCAN single point, 8 runs (10 atoms): from 8 s (147 k-points, light settings) to 52 s (6×6×6 k-mesh, spin-polarised, light settings) on 4 vCPUs (Intel Xeon), summing to 3.0 min.", "r²SCAN single point, 10 runs (spin-polarised): from 8 s (20 atoms, 72 k-points, light settings) to 41 s (20 atoms, 375 k-points) on 16 vCPUs, summing to 2.7 min.", "r²SCAN relaxation (10 atoms, 294 k-points, spin-polarised, 9 steps): 24 s on 16 vCPUs (AMD EPYC).", "r²SCAN single point with band energies, 3 runs (20 atoms, 375 k-points, spin-polarised): from 35 s (bands at 15 k-points) to 57 s (bands at 143 k-points) on 16 vCPUs (AMD EPYC), summing to 2.2 min.", "Together these used 98 vCPU-minutes."]}}